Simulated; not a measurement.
{"material": "amorphous SiO₂/largely crystalline HfO₂ with an oxide layer of 75% Lu and 25% Ti", "family": "dipole layers between amorphous silica and largely crystalline hafnia", "design": {"dopant": "Lu", "codopant": "Ti", "share": 25}, "added_cations_1e14_per_cm2": {"Lu": 5.44, "Ti": 1.81}, "method": "Learned potentials made this structure. NEP89 quenched the two films, and PET-MAD relaxed them, and then, with every mass set to 25 u, melted the middle of the stack at 5000 K, held it at 3200 K for 4.5 ps, cooled it to 1400 K in 9 ps and then to 100 K, and relaxed it. r²SCAN at 500 eV (PAW, Γ point, dipole correction) then relaxed it for up to 12 steps, towards 0.12 eV/Å. Atoms tagged 0 stayed where the potentials put them, and those tagged 2 moved as one body. The undoped stacks' and crystalline oxides' values were calculated beforehand in the DFT code, with the same PAW files. A threshold shift is the vacuum step of a blank, which is the same stack with a layer of HfO₂, less this stack's.", "check_against_measurements": "This method missed its check: for six elements, differences between mean shifts were 0.32 V off, where 0.25 was allowed and predicting no change gives 0.44. That supports a large change's direction, and not its size. The other quantities are unchecked. No measured shift was compared for Lu. Measured with Ti alone, in other stacks: about +0.25 V for 1 nm of its oxide (Maeng et al., Applied Physics Letters 96, 082905, 2010).", "limits": "There is no silicon channel, gate metal or fixed charge, and the layer was put at the interface by hand. The potentials have no explicit long-range electrostatics. PET-MAD's energies favour large dipoles more than r²SCAN's do, so it probably exaggerates differences between layers. The slab's free faces can set its gap. The melt's height is fixed by an assumed volume for each oxide, which the added thickness mostly repeats.", "note": "This is one small glass. Its step scatters from glass to glass by 0.6 to 1.2 V, depending on the layer, so only the mean of many is a prediction. A state's shares are as the DFT code divides it among the atoms, and another division would give other shares.", "zero_of_the_shifts": "The blank only adds HfO₂ to HfO₂, which should shift nothing, yet its vacuum step lies 0.26 ± 0.05 V from that of the stack with no layer, for an unknown cause. So the zero of these shifts is unsure by about that much, and those from the blank were mostly more negative than the measured ones. This layer's mean shift is negative from the blank and positive from the stack with no layer, so the calculation doesn't show which way it moves a threshold.", "threshold_shift_of_all_cells_V": {"mean": -0.221, "standard_error": 0.071, "cells": 128, "mean_from_the_stack_with_no_layer": 0.044}, "r2SCAN": {"vacuum_step_hafnia_less_silica_eV": -1.856, "slab_gap_eV": 3.097, "highest_filled_state_shares": {"O": 0.93, "Si": 0.01, "Hf": 0.0, "Lu": 0.04, "Ti": 0.01}, "lowest_empty_state_shares": {"O": 0.19, "Si": 0.01, "Hf": 0.03, "Lu": 0.01, "Ti": 0.76}, "threshold_shift_V": -0.039, "largest_force_left_eV_per_angstrom": 0.063, "dopants": {"Lu": {"effective_coordination_number": 5.47, "oxygen_bond_angstrom": 2.229, "share_of_its_oxygens_on_Si": 0.48, "share_of_its_oxygens_on_Hf": 0.43}, "Ti": {"effective_coordination_number": 4.26, "oxygen_bond_angstrom": 1.876, "share_of_its_oxygens_on_Si": 0.44, "share_of_its_oxygens_on_Hf": 0.33}}, "Si_O_Si_bridges": 42, "oxygens_on_one_Si": 12, "O_O_bonds": 0}, "structure_from_the_learned_potentials": {"cell_angstrom": [10.5, 10.5, 29.0], "elements": "O O O O Si Si O Si Si Si Si O O Si O O O O Si O O O Si O O O Si Si O Si Si Si Si O O O O Si O O O Si O Si O O O O Si O O O O O O Si Si O Si O O O O O Si O O O O Si O O Hf O O O O O O O O O O O O O O Hf O Hf O Hf O O Hf O O O O O Hf Hf O Hf O O O O O Hf O Hf Hf Hf O Hf O Hf O Hf O O O O O O Hf Hf Hf O Hf O O O Hf Hf Hf O O O O Hf Hf O O O O Lu O Lu O Lu O O O Lu O O Lu O Ti O Lu Ti O", "tags": "111001101011111101001001001001000101011101111011100000110100111010100101112111121122211222112212121121212222222112221212121211122212112121121112111111111111111111111", "positions_angstrom": [[1.766, 3.339, 10.422], [0.928, 6.05, 13.636], [9.613, 4.224, 15.313], [1.158, 9.436, 7.262], [10.282, 9.322, 8.068], [7.907, 6.776, 11.513], [6.673, 10.23, 11.484], [3.871, 9.848, 6.576], [1.411, 1.85, 10.885], [7.702, 5.45, 6.527], [3.524, 0.357, 9.402], [4.74, 6.758, 11.201], [1.514, 3.376, 14.433], [0.282, 6.46, 12.217], [2.648, 7.81, 14.698], [9.925, 3.589, 12.619], [6.388, 6.367, 6.328], [10.283, 1.735, 10.846], [8.786, 3.986, 8.92], [4.925, 8.612, 6.406], [10.253, 4.611, 9.14], [4.45, 1.598, 8.897], [5.206, 7.167, 7.089], [9.236, 10.048, 12.08], [5.641, 7.363, 8.654], [8.546, 9.056, 5.488], [5.215, 7.254, 12.684], [4.771, 2.083, 7.384], [7.656, 3.997, 5.793], [1.198, 4.695, 9.833], [1.164, 9.407, 5.65], [3.706, 4.853, 7.984], [9.131, 0.048, 5.891], [4.833, 4.955, 9.185], [3.899, 6.18, 7.048], [8.326, 3.448, 10.377], [9.299, 10.493, 7.52], [9.13, 2.64, 11.548], [4.836, 8.822, 12.819], [6.907, 7.238, 12.765], [9.624, 7.906, 7.607], [9.772, 8.929, 11.062], [4.688, 6.452, 13.966], [7.826, 0.204, 12.545], [4.178, 10.22, 10.72], [0.422, 7.996, 5.242], [2.028, 0.834, 9.776], [6.994, 5.904, 10.514], [5.54, 6.25, 9.862], [3.931, 3.467, 7.152], [6.352, 2.299, 7.252], [4.395, 0.877, 6.341], [0.125, 0.099, 5.184], [2.744, 9.601, 5.391], [7.336, 10.253, 14.01], [2.926, 9.354, 14.993], [9.46, 7.758, 5.972], [0.347, 8.053, 11.898], [7.792, 2.586, 6.598], [8.871, 6.288, 5.751], [9.188, 6.049, 12.153], [8.041, 1.804, 12.384], [1.146, 5.779, 11.022], [8.246, 1.367, 5.609], [5.139, 10.206, 12.007], [8.867, 2.793, 7.809], [2.083, 1.687, 12.308], [2.251, 5.004, 8.683], [7.91, 5.144, 8.133], [10.411, 3.381, 14.147], [3.472, 9.816, 8.164], [10.42, 9.419, 9.668], [1.886, 2.633, 18.505], [0.378, 9.642, 19.41], [1.451, 9.492, 23.813], [5.715, 6.078, 19.839], [1.778, 9.612, 16.258], [0.427, 2.424, 19.881], [5.802, 7.832, 18.105], [6.693, 5.994, 23.816], [3.118, 9.45, 20.091], [3.295, 4.156, 18.277], [1.765, 7.741, 21.996], [9.508, 9.497, 23.763], [9.505, 6.001, 23.77], [9.989, 1.873, 14.716], [2.839, 0.766, 18.225], [5.546, 0.744, 23.384], [4.296, 4.251, 21.803], [8.137, 5.997, 22.294], [5.652, 9.603, 19.872], [4.568, 7.8, 19.739], [4.295, 0.744, 21.798], [7.021, 4.246, 22.0], [7.027, 6.178, 18.173], [7.02, 0.745, 22.0], [3.195, 6.033, 20.11], [4.251, 6.004, 23.761], [8.44, 5.901, 19.915], [0.77, 4.339, 18.16], [5.549, 4.245, 23.388], [4.438, 0.786, 19.635], [7.019, 7.746, 22.002], [4.68, 4.278, 19.714], [1.768, 0.744, 21.996], [9.548, 0.745, 21.81], [9.507, 2.495, 23.765], [6.694, 9.496, 23.816], [1.766, 4.248, 21.99], [2.883, 9.493, 22.28], [4.252, 9.496, 23.753], [9.672, 0.783, 19.766], [2.005, 9.352, 18.29], [0.303, 0.743, 23.391], [9.547, 4.248, 21.811], [5.545, 7.745, 23.388], [0.736, 7.566, 17.887], [0.304, 4.244, 23.391], [8.364, 2.533, 20.165], [0.301, 7.742, 23.394], [8.453, 9.474, 20.175], [1.45, 5.99, 23.814], [9.556, 8.065, 14.994], [1.45, 2.497, 23.807], [8.757, 3.751, 17.955], [3.132, 2.458, 20.18], [7.073, 2.461, 18.429], [2.886, 5.995, 22.283], [8.136, 9.496, 22.292], [4.253, 2.496, 23.752], [9.821, 4.29, 19.663], [6.694, 2.495, 23.812], [7.477, 2.213, 16.279], [5.738, 0.856, 17.944], [8.138, 2.495, 22.29], [9.795, 7.708, 19.592], [2.885, 2.497, 22.278], [5.642, 2.458, 19.924], [0.398, 1.853, 17.201], [9.548, 7.742, 21.81], [0.47, 6.053, 19.91], [2.027, 5.907, 18.396], [7.124, 9.545, 18.394], [4.295, 7.744, 21.8], [6.148, 4.277, 18.175], [8.474, 8.025, 10.671], [2.616, 5.862, 16.323], [4.538, 7.238, 16.158], [8.382, 0.745, 18.281], [7.609, 8.17, 14.953], [3.632, 1.852, 15.323], [2.831, 5.183, 14.214], [4.43, 9.39, 15.643], [3.951, 3.718, 13.199], [4.986, 0.935, 13.062], [0.774, 7.307, 15.613], [2.445, 10.452, 13.975], [8.395, 7.81, 18.168], [5.893, 0.646, 15.547], [3.293, 7.752, 18.097], [3.518, 2.056, 13.476], [6.634, 6.52, 16.191], [1.468, 1.242, 15.396], [9.228, 2.734, 16.381], [7.018, 9.562, 16.43]]}, "structure_after_r2SCAN": {"cell_angstrom": [10.5, 10.5, 29.0], "elements": "O O O O Si Si O Si Si Si Si O O Si O O O O Si O O O Si O O O Si Si O Si Si Si Si O O O O Si O O O Si O Si O O O O Si O O O O O O Si Si O Si O O O O O Si O O O O Si O O Hf O O O O O O O O O O O O O O Hf O Hf O Hf O O Hf O O O O O Hf Hf O Hf O O O O O Hf O Hf Hf Hf O Hf O Hf O Hf O O O O O O Hf Hf Hf O Hf O O O Hf Hf Hf O O O O Hf Hf O O O O Lu O Lu O Lu O O O Lu O O Lu O Ti O Lu Ti O", "tags": "111001101011111101001001001001000101011101111011100000110100111010100101112111121122211222112212121121212222222112221212121211122212112121121112111111111111111111111", "positions_angstrom": [[1.694, 3.29, 10.377], [0.755, 5.883, 13.623], [9.453, 4.038, 15.243], [1.158, 9.436, 7.262], [10.282, 9.322, 8.068], [7.857, 6.712, 11.465], [6.608, 10.136, 11.422], [3.871, 9.848, 6.576], [1.334, 1.795, 10.802], [7.702, 5.45, 6.527], [3.495, 0.369, 9.378], [4.673, 6.697, 11.136], [1.406, 3.249, 14.412], [0.199, 6.361, 12.19], [2.499, 7.659, 14.471], [9.868, 3.479, 12.561], [6.388, 6.367, 6.328], [10.209, 1.661, 10.756], [8.786, 3.986, 8.92], [4.925, 8.612, 6.406], [10.235, 4.638, 9.145], [4.45, 1.598, 8.897], [5.206, 7.167, 7.089], [9.195, 9.983, 12.055], [5.641, 7.363, 8.654], [8.546, 9.056, 5.488], [5.136, 7.164, 12.619], [4.771, 2.083, 7.384], [7.656, 3.997, 5.793], [1.189, 4.679, 9.817], [1.164, 9.407, 5.65], [3.706, 4.853, 7.984], [9.131, 0.048, 5.891], [4.844, 4.916, 9.155], [3.899, 6.18, 7.048], [8.288, 3.426, 10.351], [9.299, 10.493, 7.52], [9.063, 2.552, 11.482], [4.77, 8.735, 12.763], [6.829, 7.15, 12.705], [9.624, 7.906, 7.607], [9.741, 8.86, 11.048], [4.597, 6.343, 13.879], [7.767, 0.113, 12.479], [4.083, 10.225, 10.725], [0.422, 7.996, 5.242], [1.978, 0.828, 9.672], [6.955, 5.841, 10.472], [5.523, 6.219, 9.822], [3.931, 3.467, 7.152], [6.352, 2.299, 7.252], [4.395, 0.877, 6.341], [0.125, 0.099, 5.184], [2.744, 9.601, 5.391], [7.259, 10.137, 13.929], [2.771, 9.187, 14.82], [9.46, 7.758, 5.972], [0.277, 7.957, 11.906], [7.792, 2.586, 6.598], [8.871, 6.288, 5.751], [9.119, 5.935, 12.072], [7.956, 1.716, 12.297], [1.154, 5.717, 11.049], [8.246, 1.367, 5.609], [5.084, 10.125, 11.967], [8.867, 2.793, 7.809], [1.999, 1.606, 12.228], [2.251, 5.004, 8.683], [7.91, 5.144, 8.133], [10.309, 3.248, 14.091], [3.472, 9.816, 8.164], [10.414, 9.367, 9.675], [1.665, 2.466, 18.396], [0.157, 9.483, 19.262], [1.222, 9.323, 23.658], [5.489, 5.916, 19.699], [1.604, 9.392, 16.094], [0.209, 2.265, 19.767], [5.596, 7.672, 17.979], [6.465, 5.825, 23.661], [2.883, 9.29, 19.941], [3.085, 3.981, 18.14], [1.537, 7.573, 21.841], [9.28, 9.328, 23.608], [9.276, 5.832, 23.616], [9.89, 1.72, 14.606], [2.627, 0.603, 18.052], [5.317, 0.575, 23.23], [4.067, 4.082, 21.648], [7.909, 5.828, 22.139], [5.424, 9.438, 19.744], [4.346, 7.64, 19.595], [4.067, 0.575, 21.643], [6.792, 4.077, 21.845], [6.822, 6.016, 18.047], [6.791, 0.576, 21.845], [2.97, 5.87, 19.96], [4.023, 5.835, 23.606], [8.218, 5.728, 19.77], [0.567, 4.166, 18.028], [5.321, 4.077, 23.233], [4.225, 0.616, 19.475], [6.791, 7.577, 21.848], [4.474, 4.112, 19.565], [1.54, 0.575, 21.841], [9.319, 0.577, 21.655], [9.279, 2.326, 23.61], [6.466, 9.327, 23.661], [1.537, 4.079, 21.836], [2.655, 9.324, 22.125], [4.024, 9.328, 23.598], [9.458, 0.622, 19.609], [1.787, 9.192, 18.15], [0.074, 0.575, 23.236], [9.318, 4.079, 21.656], [5.316, 7.576, 23.234], [0.529, 7.41, 17.76], [0.075, 4.076, 23.237], [8.134, 2.362, 20.014], [0.072, 7.574, 23.239], [8.23, 9.317, 20.022], [1.221, 5.822, 23.659], [9.406, 7.891, 14.835], [1.222, 2.329, 23.652], [8.56, 3.559, 17.816], [2.915, 2.282, 20.034], [6.859, 2.298, 18.284], [2.657, 5.827, 22.128], [7.907, 9.327, 22.137], [4.024, 2.328, 23.597], [9.604, 4.123, 19.519], [6.465, 2.326, 23.657], [7.28, 2.035, 16.134], [5.537, 0.676, 17.814], [7.909, 2.326, 22.136], [9.584, 7.552, 19.442], [2.656, 2.328, 22.123], [5.42, 2.286, 19.774], [0.195, 1.632, 17.11], [9.319, 7.574, 21.655], [0.246, 5.887, 19.76], [1.822, 5.737, 18.25], [6.901, 9.389, 18.256], [4.066, 7.575, 21.645], [5.944, 4.111, 18.042], [8.434, 7.97, 10.651], [2.469, 5.744, 16.204], [4.38, 7.114, 16.055], [8.172, 0.582, 18.128], [7.461, 8.022, 14.842], [3.521, 1.704, 15.241], [2.708, 5.067, 14.114], [4.244, 9.236, 15.522], [3.86, 3.608, 13.131], [4.927, 0.822, 13.065], [0.641, 7.218, 15.497], [2.309, 10.332, 13.853], [8.19, 7.643, 18.028], [5.707, 0.502, 15.392], [3.086, 7.609, 17.957], [3.427, 1.948, 13.399], [6.466, 6.365, 16.079], [1.361, 1.088, 15.318], [9.04, 2.521, 16.258], [6.812, 9.392, 16.302]]}, "run_times": ["melt and quench of 2 cells with the learned potential PET-MAD, 64 runs (165 atoms): 2,186 to 5,502 s each on 4 vCPUs (AMD EPYC, Intel Xeon).", "r²SCAN relaxation, 128 runs (165 atoms): 105 to 862 s each on 16 vCPUs (AMD EPYC, Intel Xeon).", "HSE06 single point, 4 runs (165 atoms): 472 to 562 s each on 16 vCPUs (AMD EPYC)."]}